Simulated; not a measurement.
{"formula": "InNbO4", "space_group": "P2/c", "property": "point defect", "of": {"defect": "Nb on In's site"}, "method": {"name": "r²SCAN supercell at one k-point, searched from several starting structures in PBEsol, relaxed in VASP, given its energies by single points in our DFT code, corrected for its size, and set against HSE06's band edges, with VASP's changes of energy in a larger supercell of 240 atoms", "program": "VASP 6.6.1 for the supercells' structures, with our DFT code for their energies, our DFT code for the band edges and the permittivity, and pydefect 0.10.1 for the correction", "known_error": "This sort of defect wasn't checked systematically, but donors' levels deeper than 0.1 eV were 0.4 eV from measured ones on average, and anion vacancies' 0.6 eV; formation energies were 0.5 eV off for Schottky and Frenkel pairs, nearly all in halides, and a like calculation of neutral oxygen vacancies was 0.8 eV off; those tests had no larger supercell. All those tests but the oxygen vacancies' had VASP's energies for the supercells, and not our DFT code's. The cells weren't relaxed again in our DFT code, which would usually change the energies only slightly. A capture's relaxation and emission peak are more sensitive to that."}, "notes": ["Charges from +2 to −2 were calculated, in a supercell of 96 atoms whose images lie 11.3 Å apart. There, at one mean-value k-point, away from Γ, VASP relaxed 27 defect structures with PBEsol, and then, with r²SCAN, the best at each charge that the defect held. A relaxation stops, often at its first step in the second functional, once it is predicted to gain under 4 meV more in the first or 8 meV in the second, and that gain is counted. One that runs out of steps may have up to 50 meV left. The size correction (after Kumagai and Oba) uses a static permittivity of 16 to 26 by axis.", "Where Nb has a partly filled d or f shell, its levels are less sure, since r²SCAN misplaces such a shell.", "Each charge's spin was chosen at a k-point that splits degenerate levels, and in PBEsol unless another came close there, so a higher one may be the true one. Only the nearest neighbours are listed, so longer bonds may be left out. In such a compound of Nb, HSE06's gap may be too wide as well as too narrow, and the levels' depths err with it. The edges' error also passes into the formation energies of charged states, and of those with a shallow or localised carrier.", "The remaining notes are on the crystal's structure and ground state.", "In a wide-gap oxide of Ti, V, Nb, Ta, Mo or W, the gap in r²SCAN is typically 0 to 15% below the measured edge of absorption, by our tests."], "caution": "Some of these results are doubtful; see the notes after them.", "structure": {"cell": {"a": 4.858, "b": 5.798, "c": 5.153, "beta": 91.02}, "sites": [["In", "2e", 0, 0.1811, 0.25], ["Nb", "2f", 0.5, 0.6782, 0.25], ["O", "4g", 0.2403, 0.1188, 0.5985], ["O", "4g", 0.2851, 0.3974, 0.0615]], "relaxed_in": "r²SCAN", "starting_structure": "a measured one from the Crystallography Open Database"}, "values": {"host_band_gap_eV": 4.8, "stable_charges": [2, 1, 0], "transition_levels": [{"charges": "+2/+1", "above_valence_band_eV": 3.8, "below_conduction_band_eV": 1.0}, {"charges": "+1/0", "above_valence_band_eV": 4.2, "below_conduction_band_eV": 0.6}], "formation_energy_with_fermi_level_at_valence_band_top_eV": {"+2": -7.05, "+1": -3.24, "0": 0.96}, "formation_energy_with_fermi_level_in_mid_gap_eV": -2.24, "growth_for_these_energies": {"favours_the_defect": "most", "chemical_potentials_from_elements_at_0_K_eV": {"Nb": -1.88, "In": 0.0}, "in_equilibrium_with": ["elemental In", "solid Nb₁₂O₂₉ from the Materials Project"]}, "opposite_growth": {"chemical_potentials_from_elements_at_0_K_eV": {"Nb": -7.68, "In": -2.98}, "in_equilibrium_with": ["O₂ gas at 1000 K and 1 bar", "solid In₂O₃ from the Materials Project"], "adds_to_formation_energy_eV": 2.83}, "unpaired_electrons": {"+2": 0, "+1": 1, "0": 2}, "capture_of_a_carrier": {"charge_before": 1, "captures": "hole", "zero_phonon_line_eV": 3.8, "relaxation_energy_eV": null, "mean_phonon_energy_meV": null, "huang_rhys_factor": null, "classical_barrier_to_nonradiative_capture_eV": null, "emission_peak_if_radiative_eV": null, "emission_width_at_300_K_eV": null}}, "ground_state": {"method": "r²SCAN", "program": "our DFT code", "energy_above_hull_meV_per_atom": 0, "magnetic_order": "none"}, "notes_on_the_results": {"notes": ["Aligned by the mean electrostatic potential, HSE06's valence-band top lies 0.73 eV below r²SCAN's, and its conduction-band bottom 0.35 eV above r²SCAN's, whose gap is 3.73 eV with the supercell's settings. Unless it is said below, a deep level stays put while those edges move, so its depth changes by that edge's shift.", "The formation energies and levels are from single points in our DFT code with r²SCAN, at the same k-point, on the structures that VASP relaxed: the perfect cell's and the defect's at charges of +2, +1, 0, −1 and −2. The elements' energies are our DFT code's too, as the chemical potentials are. The structures, the spins, the orbitals that decide which states count, the changes in the larger supercell and the relaxation that follows a capture are VASP's. So are r²SCAN's own gap and band edges above, and the energy by which the perfect crystal traps a carrier, which therefore compares only roughly with the energies here.", "With r²SCAN, VASP also relaxed the states that are stable or nearly so in a larger supercell, of 240 atoms whose images lie 15.5 Å apart, and corrected them likewise. That changed their energies by −0.01 eV at +2, −0.02 eV at +1, −0.01 eV at 0 and −0.02 eV at −1. The results include those changes, while the structures, the relaxation that follows a capture and any other state's energy are the first cell's. Counting from the valence-band top, the first cell alone gave (+2/+1) at 3.81 eV; (+1/0) at 4.19 eV.", "No negative state was found to be stable in the gap (though the crossing (0/−1) lies only 0.09 eV inside the conduction band).", "At a charge of +2, it has 6 O at 1.92 to 2.19 Å, where In had 6 O at 2.12 to 2.24 Å. At a charge of +1, with one unpaired electron and 64% of the atoms' spin on one Nb, it has 6 O at 1.94 to 2.18 Å, where In had 6 O at 2.12 to 2.24 Å. At a charge of 0, with two unpaired electrons and 58% of the atoms' spin on one Nb, it has 6 O at 2.03 to 2.17 Å, where In had 6 O at 2.12 to 2.24 Å.", "At a charge of +1 the defect can capture a hole from the valence-band top, which frees 3.80 eV. The energy that the atoms then give to phonons is too sensitive to the small forces that were left on the initial structure, so it isn't given, and nor is what follows from it. Any error in HSE06's gap passes into these energies. Transitions within Nb's own d or f shells weren't calculated. The hole is taken from its band's edge, though by this method it first traps itself in this crystal, by 0.57 eV, which would lower the zero-phonon line by as much.", "These numbers aren't settled, and are only for information. With the Fermi level at the valence-band top, the formation energy came out at 5.85 eV at a charge of −1 and 11.20 eV at −2.", "O₂ is taken as no richer than at 1000 K and 1 bar, and all else is at 0 K. With the Fermi level less than 3.52 eV above the valence-band top its energy is below zero, so it would form until it had pushed the Fermi level back."]}, "run_times": {"this_property": ["Our DFT code, r²SCAN single point, 7 runs: from 4 s (12 atoms, 72 k-points) to 3.1 min (96 atoms, 1 k-point, spin-polarised) on 4 vCPUs, summing to 12 min.", "Our DFT code, HSE06 single point with band energies (12 atoms, 36 k-points, bands at 12 k-points): 70 s on 16 vCPUs (AMD EPYC).", "Our DFT code, r²SCAN single point with band energies (12 atoms, 128 k-points, bands at 4 k-points): 10 s on 4 vCPUs (AMD EPYC).", "Our DFT code, r²SCAN DFPT Γ-point phonons, permittivity and Born charges with their ground state (12 atoms, 72 k-points, further k-points of its own for the field's response): 79 s on 4 vCPUs (Intel Xeon Platinum 8375C).", "pydefect, finite-size charge corrections, 27 runs: 2 to 4 s each on 4 vCPUs, summing to 84 s.", "Its runs, timed or not, include those on the perfect crystal, and any on an element, but not those behind its hull of competing phases."]}}